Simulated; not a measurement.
{"step": "CH3NH2* → CH3NH* + H*", "face": "NiAl(100)", "about": "Part of a network of reactions for the thermal atomic layer deposition of NiAl on itself. The slab was cut from the crystal at rev-vdW-DF2's lattice (a = 2.881 Å), and is 8.6 Å thick, with its lowest 57% of atoms held and Al outermost. In rev-vdW-DF2 its surface energy is 26% above that of the lowest face that was tried, (110), at chemical potentials midway between those of the film's equilibria with its two neighbouring solids. In rev-vdW-DF2's tests of this slab with Cl, CO and an adatom, a finer k-mesh than the energies' moved an energy of adsorption by up to 0.02 eV (1.4%), a wider cell (where the site was the same) by 0.007 eV (0.4%), and more held layers by 0.03 eV (1.9%), where the percentages are of those energies' mean size.", "method": "Plane-wave PAW DFT in our DFT code. rev-vdW-DF2 made the structures and vibrations, from starts that learned potentials proposed, and r²SCAN+rVV10, optB88-vdW and RPBE are single points on those structures. optB88-vdW is close kin to rev-vdW-DF2, so their agreement shows little, and RPBE has no dispersion, so it binds large fragments too weakly. A star marks what is adsorbed. Each fragment is alone in its cell on a clean face, where a film that grows is crowded and rough. Energies are electronic, with no zero-point energy unless they say so. The slab is Al48Ni36, with its lowest 48 atoms held, in a cell of 1.00 nm² by 25 Å, with a dipole correction. Its k-mesh is 2×2 shifted for structures and 3×3 shifted for energies, which are extrapolated from a Gaussian smearing of 0.2 eV. Each energy had a search for lower electronic states. rev-vdW-DF2's also tested for a magnet, and the other methods have spin only where it found one. Wavenumbers are with the slab held still, so by the reduced mass the stretch of a bond to one of its atoms is too low, by up to about half where that atom is much the lighter. Reactants and products are each at their lowest found, and apart, from runs that aren't among those timed here. Free molecules and solids were relaxed in rev-vdW-DF2 too, in cells and meshes of their own, and each method has one cutoff for them and the slab. Atoms count as bonded within 1.22 times the sum of their covalent radii plus 0.1 Å, and hollows of different stacking aren't told apart.", "search": "The learned potential PET-MAD began 18 scans and 40 guesses with the bonds half made, and refined the lowest, which it also tried at 24 other places. Another learned potential climbed from 32 copies of the lowest tops. DFT tried 2 of the lowest paths, and a lower one may exist. Moves between sites and conformers are taken to be faster than the step. One calculator jumped between all these structures, which is the likely cause of any warning on its trajectory's energy.", "known_errors": ["Against 15 barriers of small molecules on Ru, Rh, Ir and NiAl, derived from measurements (three are those of functionals that match molecular beams, one of them RPBE), the mean absolute error was 0.41 eV (46% of the mean size) in rev-vdW-DF2, 0.50 (55%) in r²SCAN+rVV10, 0.35 (39%) in optB88-vdW and 0.16 (18%) in RPBE. On average rev-vdW-DF2 put the 7 from the gas 0.56 eV (77%) too low, the 5 splittings on the surface 0.29 eV (31%) too low and the 3 recombinations 0.28 eV (22%) too high. In rev-vdW-DF2, 29 differences between them of over 0.2 eV (0.87 on average) were 58% off, and 86% had the right sign. So rev-vdW-DF2 missed our pass mark (0.2 eV and 25%, with differences under 50% off and 85% right in sign). RPBE met it. Trends between faces are barely tested. No measured case had a halogen, a precursor or a large ligand, or was on Mo or a silicide.", "A random 162 steps were searched again on PET-MAD alone, about three times as hard and from another seed. In rev-vdW-DF2 its top was over 0.1 eV lower (about 14% of a typical barrier) in 24, and that much higher in 11. Only 10 of the lower ones were converged saddles that lead to the products, and those were at most 0.5 eV lower.", "As a test of the program alone, VASP made r²SCAN+rVV10 single points on the same structures for 1099 steps of smaller fragments without spin. Its barriers differed from our DFT code's by a mean 0.004 eV (0.6% of their mean size), and by at most 0.03."], "outcome": "The top is a saddle that was converged on DFT's forces, with a negative curvature along its mode. DFT relaxations from its two sides gave the structures before and after it. Those could stop at 0.05 eV/Å, so either may be a shelf and no true minimum.", "top_above_the_reactants_eV": {"rev-vdW-DF2": 0.84, "r²SCAN+rVV10": 0.96, "optB88-vdW": 0.8, "RPBE": 0.92, "range": "0.16 eV, 18% of their mean size (0.16 eV without RPBE)"}, "top_above_the_free_molecule_eV": {"rev-vdW-DF2": -0.64, "r²SCAN+rVV10": -0.64, "optB88-vdW": -0.69, "RPBE": -0.01, "range": "0.68 eV, 137% of their mean size (0.05 eV without RPBE)", "signs": "too near zero to tell"}, "reaction_energy_eV": {"rev-vdW-DF2": -0.87, "r²SCAN+rVV10": -0.91, "optB88-vdW": -0.98, "RPBE": -0.75, "range": "0.23 eV, 26% of their mean size (0.11 eV without RPBE)", "signs": "agree"}, "rates": {"about": "By transition-state theory, at kT/h over the highest in free energy of the top and the two sides, with no tunnelling, diffusion or count of equivalent paths. Where two fragments meet, a constant is per site, and is to be multiplied by both coverages. The adsorbate's atoms vibrate harmonically on a rigid slab, with imaginary modes and those under 50 cm⁻¹ raised to that, which understates the entropy of what is loosely bound.", "°C": [200, 300, 400], "forward": {"rev-vdW-DF2_zero_point_change_to_the_top_eV": -0.24, "rev-vdW-DF2_prefactor_over_the_top_at_300_°C_per_s": "7.5e+12", "log10_rate_constant_per_s": {"rev-vdW-DF2": [6.4, 7.6, 8.5], "r²SCAN+rVV10": [5.1, 6.6, 7.6], "optB88-vdW": [6.8, 7.9, 8.7], "RPBE": [5.5, 6.9, 7.8], "range": [1.7, 1.3, 1.1], "range_without_RPBE": [1.7, 1.3, 1.1]}}, "backward": {"rev-vdW-DF2_zero_point_change_to_the_top_eV": -0.07, "rev-vdW-DF2_prefactor_over_the_top_at_300_°C_per_s": "2.9e+13", "log10_rate_constant_per_s": {"rev-vdW-DF2": [-4.1, -1.0, 1.2], "r²SCAN+rVV10": [-5.7, -2.3, 0.1], "optB88-vdW": [-4.8, -1.5, 0.7], "RPBE": [-3.7, -0.6, 1.5], "range": [2.0, 1.7, 1.4], "range_without_RPBE": [1.6, 1.3, 1.1]}}, "from_the_gas": {"about": "Of an ideal gas that is trapped at every collision, and then either leaves or takes this step, on 15 sites a nm².", "collisions_per_site_and_s_at_10_Pa": [14000.0, 13000.0, 12000.0], "log10_chance_per_collision": {"rev-vdW-DF2": [0.0, 0.0, 0.0], "r²SCAN+rVV10": [0.0, 0.0, 0.0], "optB88-vdW": [0.0, 0.0, 0.0], "RPBE": [-2.2, -2.3, -2.4], "range": [2.2, 2.3, 2.4], "range_without_RPBE": [0.0, 0.0, 0.0]}}}, "in_rev-vdW-DF2": {"apart": {"CH3NH2*": "N to 1 Al", "CH3NH*": "N to 2 Al", "H*": "H to 1 Al"}, "along_the_path": {"before": {"eV_against_the_top_on_the_structures_mesh": -0.85, "parting_N5–H7_Å": 1.03, "bonded": "N to 1 Al"}, "top": {"eV_against_the_top_on_the_structures_mesh": 0.0, "parting_N5–H7_Å": 1.52, "bonded": "N to 1 Al; H to 1 Al"}, "after": {"eV_against_the_top_on_the_structures_mesh": -1.63, "parting_N5–H7_Å": 4.37, "bonded": "N to 2 Al; H to 1 Al"}}, "at_the_top": {"bonds_to_the_slab_Å": {"N5–Al(s)": [1.91], "H7–Al(s)": [1.82]}, "own_bonds_Å": {"C1–H2": 1.1, "C1–H3": 1.11, "C1–H4": 1.1, "C1–N5": 1.46, "N5–H6": 1.02}, "bader_charge_e": -0.91, "bader_charges_e": {"C1": 0.32, "H2": 0.0, "H3": -0.01, "H4": 0.01, "N5": -1.27, "H6": 0.35, "H7": -0.31}, "work_function_eV": {"clean": 4.22, "with_it": 3.88}, "largest_move_of_a_slab_atom_Å": 0.18, "wavenumbers_cm-1": "1216i 69 106 118 221 233 446 546 858 1032 1040 1071 1123 1295 1396 1427 1440 2884 2934 2993 3387", "structure_Å": "C1 0.00 0.00 2.90; H2 -1.09 0.17 2.89; H3 0.19 -1.05 2.62; H4 0.37 0.14 3.93; N5 0.71 0.88 1.96; H6 1.05 1.72 2.43; H7 1.99 0.12 1.64; Al(s) 0.34 1.07 0.10; Al(s) 2.82 -0.58 0.17"}}, "notes": ["No barrier was sought between the gas and its adsorbed state."], "run_times": ["a search for a fragment's poses with the learned potential PET-MAD (91 atoms): 300 s on 16 vCPUs (AMD EPYC).", "a search for a step's saddles with the learned potential PET-MAD (91 atoms): 405 s on 16 vCPUs (Intel Xeon).", "rev-vdW-DF2 search for a saddle and its ends in our DFT code, with the learned potential PET-MAD choosing the steps (91 atoms): 954 s on 16 vCPUs (Intel Xeon).", "rev-vdW-DF2 relaxation of a slab in our DFT code (84 atoms): 53 s on 16 vCPUs (Intel Xeon).", "rev-vdW-DF2 single point on a slab in our DFT code, with a search for lower electronic states, 3 runs (84 to 91 atoms): 25 to 516 s each on 16 vCPUs (AMD EPYC, Intel Xeon).", "r²SCAN+rVV10 single point on a slab in our DFT code, with a search for lower electronic states, 2 runs (84 to 91 atoms): 91 to 214 s each on 16 vCPUs (AMD EPYC, Intel Xeon).", "optB88-vdW single point on a slab in our DFT code, with a search for lower electronic states, 2 runs (84 to 91 atoms): 37 to 43 s each on 16 vCPUs (AMD EPYC).", "RPBE single point on a slab in our DFT code, with a search for lower electronic states, 2 runs (84 to 91 atoms): 43 to 58 s each on 16 vCPUs (AMD EPYC, Intel Xeon).", "searches for saddles and their ends with a learned potential, and not DFT (91 atoms): 24 s on one shared H100.", "rev-vdW-DF2 force constants of an adsorbate by finite differences in our DFT code, 2 runs (91 atoms): 205 to 564 s each on 16 vCPUs (AMD EPYC, Intel Xeon)."]}